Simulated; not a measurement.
{"formula": "Gd6OsO12", "space_group": "R-3", "property": "band gap", "method": {"name": "HSE06, without phonons or spin–orbit coupling", "program": "dft", "known_error": "In our one test on a magnet of a 4d or 5d metal HSE06's gap was about 2 eV wider than the measured one, and in 44 magnetic insulators of 3d metals it missed by 0.7 eV on average."}, "notes": ["Spin–orbit coupling, which is left out, may change this gap.", "Coordinates of k are in the reciprocal axes of the conventional cell.", "The remaining notes are on the crystal's structure and ground state.", "The magnetic orders were compared without spin–orbit coupling, which is strong on Os, and can change which is lowest.", "r²SCAN can choose the wrong magnetic order, or give one to a crystal that really has none."], "caution": "Some of these results are doubtful; see the notes after them.", "structure": {"cell": {"a": 9.894, "c": 9.461}, "sites": [["Gd", "18f", 0.0445, 0.2556, 0.6452], ["Os", "3a", 0, 0, 0], ["O", "18f", 0.0343, 0.2246, 0.4017], ["O", "18f", 0.0405, 0.1826, 0.8906]], "relaxed_in": "r²SCAN", "starting_structure": "a guess, made by putting other elements into another crystal's structure, and relaxing or resizing it with learned potentials"}, "values": {"band_gap_eV": 1.39, "gap_type": "direct", "valence_top_at": "zone-boundary point k = (0.5, 0, 0.5)", "conduction_bottom_at": "zone-boundary point k = (0.5, 0, 0.5)", "least_direct_gap_eV": 1.39, "band_gap_with_spin_orbit_eV": null}, "ground_state": {"method": "r²SCAN", "program": "dft", "energy_above_hull_meV_per_atom": 0, "band_gap_eV": 0.24, "band_gap_with_spin_orbit_eV": 0.27, "magnetic_order": "ferrimagnetic", "kind_of_order_is_decided_in_this_method": false}, "notes_on_the_results": {"notes": ["Both edges belong to the majority spin.", "The valence bands are as high at a point near k = (0.56, 0.04, 0.24), to within 0.01 eV.", "HSE06 can hold up moments and open a false gap in a compound of a 4d or 5d metal that is really a metal, as many ruthenates and molybdates are.", "HSE06 with spin–orbit coupling isn't set up here for magnets. The change that the coupling makes in r²SCAN would leave a gap of 1.42 eV, but what it does to this partly filled shell there needn't hold in HSE06.", "The remaining notes are on the crystal's structure and ground state.", "The magnetic order is undecided, since the lowest states are too close to rank with confidence.", "The gap depends on the order: in r²SCAN and on the same k-points, another state, with opposed spins and no net moment, has a gap that is 0.10 eV wider.", "In its magnetic order, a distortion strains the crystal by up to 0.7% and shifts atoms by up to 0.04 Å, which is averaged out in the structure that is given."]}, "run_times": {"this_property": ["HSE06 single point with band energies (19 atoms, 36 k-points, bands at 7 k-points, spin-polarised): 3.2 min on 16 vCPUs (Intel Xeon)."]}}